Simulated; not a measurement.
{"what": "The least recoil energy that knocks GeH off a surface, as in sputtering and in the ion step of plasma atomic layer etching", "surface": "Si₀.₅Ge₀.₅(100)-(2×1), with one H on each dimer atom, then modified (added O: 8 in the cell, or 6.5 per nm²)", "kick": "It's given to the group GeH, led by its Ge, along the outward normal.", "series": "Other records change the material, its ending, the modifier, its coverage, the kicked atoms or the angle.", "method": "Born–Oppenheimer molecular dynamics in plane-wave PAW DFT, with r²SCAN in VASP, a cutoff of 400 eV and no dipole correction. It has a shifted 2×2 mesh, Gaussian smearing of 0.08 eV, whose free energy it follows, and the PAW files Ge, H, O and Si.", "search": "The kicked atoms are given one common velocity, and the rest start still, at 0 K. Velocity Verlet moves them on VASP's forces, with no thermostat and a time step that keeps each move under about 0.1 Å. As bonds stretch, the electrons are solved again from spin-polarised starts, and a lower state is taken. A trial near the threshold then goes back to about where that state became the lower. The energy that it still gains is added to the outward motion of the kicked atoms and their ligands. A trial ends once the leading atom has turned back, or has come clear, with whatever it carries, by 2.5 Å more than the covalent radii's sum and at least 4 Å, or by 0.8 Å less once it's over the whole slab and pulled by under 0.2 eV/Å. One that does neither in 1.6 ps or 700 steps, or that nears the slab's next image, counts as not leaving. One that is clear counts as leaving if it has energy to spare. That is its kinetic energy along the normal, less the binding that remains and the numerical drift of the total energy, of which a hot molecule, or one with atoms that weren't kicked, is charged only its rise's share. The binding comes from the slab and the fragment calculated apart, each neutral and as it stands. Kicks are tried until one that takes it off and one that doesn't lie within 6%. That assumes that a stronger kick never does less, which can fail where the atom runs into others or can take them with it. Where that seemed likely, a weaker kick was tried too.", "limits": "This is one site and one direction, and counts only the first flight. What leaves is taken to be neutral, and the electrons stay in their lowest state that was found. Their total spin is free to change, which a real flight may be too quick for, and would then cost more. There are no vibrations, which would spread the threshold, and no spin–orbit coupling, which would lower it for a heavy open-shell atom. It isn't the ion energy at which sputtering begins, since an ion passes on only part of its energy, and that has to be turned outwards.", "check_against_measurements": "Three thresholds in r²SCAN were checked against electron-beam damage. A threshold's largest part is the energy to free an atom, which was checked by 24 elements' cohesive energies, without zero-point or spin–orbit terms. In r²SCAN those are a mean of 0.36 eV (6%) off, and the differences between elements 0.51 eV (25%), of which 94% have the right sign. The three thresholds meet the marks that were set beforehand, and those differences miss theirs, of 20%. Neither check has a surface of this sort, so it's unchecked.", "slab": "Ge₂₈H₂₄O₈Si₂₈, over 122 Å². The slab was cut from the bulk crystal, with 7 atomic layers and an H-capped back. The lowest 2 layers and their H are held. Of the surface before its modification: The alloy is one random arrangement, with each layer half Ge and every dimer Si–Ge, whereas Ge gathers at a real face. The modified layer is the lowest, in r²SCAN+rVV10 in our DFT code, of those that learned potentials proposed after 5,701 trial structures. A plasma leaves a layer that is less ordered, and often thicker. Its lattice is r²SCAN+rVV10's, from our DFT code. Its free atoms were relaxed in r²SCAN in VASP, to a largest force of 0.03 eV/Å.", "threshold_in_r²SCAN": {"eV": 13.5, "between_eV": [13.13, 13.85], "found": "as the middle of those two kicks, to within 2.7%", "the_Ge_leaves_just_above_it_as": "GeH", "ratio_to_the_frozen_removal_energy": 1.96}, "the_kicked_atoms": {"about": "In r²SCAN, before the kick. Bonds are judged by distance, up to 1.25 times the covalent radii's sum, but none is counted between a compound's cations, and only one for an H on a non-metal. Bader's charges scatter by about 0.1 e between like atoms, and divide a bond between the host's own atoms unreliably.", "kicked_mass_Da": 73.6, "depth_of_the_Ge_under_the_highest_atom_Å": 2.27, "bonds_to_the_rest_Å": {"Ge–Si": [2.4], "Ge–Ge": [2.38], "Ge–O": [1.82]}, "bonds_within_the_group_Å": {"Ge–H": [1.54]}, "in_the_way": "Going straight, a kicked Ge would pass 1.50 Å from O 86. They're 1.82 Å apart at rest, and their covalent radii sum to 1.86. So it probably has to squeeze past, and the threshold may not be a measure of its bonds alone.", "Bader_charges_e": {"the_kicked_Ge": 0.76, "the_whole_group": 0.48, "mean_of_the_atoms_that_hold_it": {"Ge": -0.16, "O": -1.44, "Si": 0.92}}, "the_slab's_gap_on_these_k_points_eV": 1.89}, "frozen_removal_energy": {"about": "The energy to take the kicked atoms far away with every atom frozen, theirs and the slab's, as single points on the r²SCAN structure. The slab and the free atoms are each neutral, and each the lowest that a few starting spins led to. The other methods start from r²SCAN's electronic states, and only rVV10 has long-range dispersion. Nothing relaxes, so it's more than a desorption energy.", "eV": {"r²SCAN": 6.87, "r²SCAN+rVV10": 7.06, "PBEsol": 6.83, "RPBE": 5.67, "HSE06": 6.99}, "the_methods": "agree that it costs energy", "spread_eV": 1.39, "spread_%_of_r²SCAN's": 20.2, "moments_in_r²SCAN_μB": {"free GeH": 1, "the slab that is left": 1.0}}, "trials_in_r²SCAN": [{"kick_eV": 9.915, "outcome": "the Ge turned back", "after_fs": 269, "steps_calculated": 220, "highest_rise_of_the_group's_centre_Å": 5.31, "gained_by_changes_of_spin_state_eV": 0.01, "drift_of_the_total_energy_%_of_the_kick": 2.7}, {"kick_eV": 12.39, "outcome": "the Ge turned back", "after_fs": 253, "steps_calculated": 200, "highest_rise_of_the_group's_centre_Å": 5.66, "gained_by_changes_of_spin_state_eV": 0.02, "drift_of_the_total_energy_%_of_the_kick": 2.2}, {"kick_eV": 13.13, "outcome": "the Ge turned back", "after_fs": 244, "steps_calculated": 192, "highest_rise_of_the_group's_centre_Å": 6.28, "gained_by_changes_of_spin_state_eV": 0.01, "drift_of_the_total_energy_%_of_the_kick": 0.0}, {"kick_eV": 13.85, "outcome": "GeH leaves", "after_fs": 212, "steps_calculated": 165, "highest_rise_of_the_group's_centre_Å": 7.5, "kinetic_energy_along_the_normal_eV": 1.68, "binding_that_remains_eV": 0.26, "spare_eV": 1.39, "gained_by_changes_of_spin_state_eV": 0.01, "drift_of_the_total_energy_%_of_the_kick": 0.3}, {"kick_eV": 15.49, "outcome": "GeH leaves", "after_fs": 156, "steps_calculated": 126, "highest_rise_of_the_group's_centre_Å": 7.12, "kinetic_energy_along_the_normal_eV": 5.21, "binding_that_remains_eV": 0.32, "spare_eV": 4.84, "gained_by_changes_of_spin_state_eV": 0.03, "drift_of_the_total_energy_%_of_the_kick": 0.5}], "the_slowest_flight_that_left": {"about": "In r²SCAN, after the kick of 13.85 eV. The rise, the kinetic energy and the pull are along the normal, for the centre of mass of the kicked atoms with any ligands that hung on them, less any that have broken away. Their moment is that within the PAW spheres, which hold only part of it.", "columns": ["fs", "rise_Å", "kinetic_energy_eV", "the_cell's_potential_energy_eV", "pull_back_eV_per_Å", "moment_μB"], "rows": [[8.56, 0.51, 12.3, 1.32, 5.09, 0.0], [17.78, 1.0, 9.95, 2.84, 4.16, 0.0], [28.4, 1.52, 8.63, 3.52, 0.96, 0.02], [39.25, 2.03, 8.48, 4.46, 0.03, 0.01], [49.74, 2.53, 8.3, 4.77, 0.87, 0.0], [60.11, 3.0, 7.69, 5.21, 1.54, 0.0], [72.07, 3.52, 6.81, 5.6, 1.85, 0.0], [84.07, 4.01, 5.84, 5.8, 2.05, 0.0], [97.57, 4.52, 4.9, 6.37, 1.61, 0.13], [112.57, 5.03, 4.09, 6.79, 1.75, 0.14], [128.58, 5.53, 3.21, 7.26, 1.59, 0.17], [146.93, 6.03, 2.56, 8.14, 1.1, 0.22], [166.43, 6.51, 2.11, 8.81, 0.72, 0.26], [188.79, 7.01, 1.82, 9.32, 0.39, 0.29], [211.75, 7.5, 1.68, 9.45, 0.19, 0.31]], "hardest_pull_eV_per_Å": 5.13, "at_a_rise_of_Å": 0.58, "as_GeH_comes_clear": {"angle_from_the_normal_deg": 43, "kinetic_energy_of_its_sideways_motion_eV": 1.44, "kinetic_energy_of_its_rotation_and_vibration_eV": 0.14, "kinetic_energy_of_the_slab_eV": 1.19, "largest_move_of_an_atom_of_the_slab_Å": 2.23}}, "tests_of_the_method": {"The frozen removal energy in r²SCAN on a Γ-centred 3×3 mesh": {"eV": 6.87, "difference_eV": 0.0, "difference_%": 0.0}, "The frozen removal energy in r²SCAN with harder or semicore PAW files at 600 eV": {"eV": 6.86, "difference_eV": 0.0, "difference_%": -0.1}}, "structure": {"about": "In Å, with atoms counted from 0.", "cell": [[11.067, 0.0, 0.0], [0.0, 11.067, 0.0], [0.0, 0.0, 25.5]], "symbols": ["Si", "Si", "Ge", "Si", "Ge", "Si", "Ge", "Ge", "Ge", "Si", "Ge", "Si", "Si", "Si", "Ge", "Ge", "H", "H", "H", "H", "H", "H", "H", "H", "H", "H", "H", "H", "H", "H", "H", "H", "Si", "Ge", "Ge", "Si", "Ge", "Si", "Si", "Ge", "Si", "Ge", "Si", "Ge", "Si", "Ge", "Ge", "Si", "Ge", "Si", "Si", "Ge", "Si", "Ge", "Ge", "Si", "Ge", "Si", "Si", "Ge", "Ge", "Ge", "Si", "Si", "Si", "Ge", "Si", "Ge", "Si", "Ge", "Si", "Ge", "H", "H", "H", "H", "H", "H", "H", "O", "O", "O", "O", "O", "O", "H", "O", "O"], "positions": [[8.3, 5.533, 2.959], [0.0, 8.3, 2.959], [8.3, 0.0, 2.959], [0.0, 2.767, 2.959], [2.767, 5.533, 2.959], [5.533, 8.3, 2.959], [2.767, 0.0, 2.959], [5.533, 2.767, 2.959], [9.683, 4.15, 4.343], [1.383, 6.917, 4.343], [9.683, 9.683, 4.343], [1.383, 1.383, 4.343], [4.15, 4.15, 4.343], [6.917, 6.917, 4.343], [4.15, 9.683, 4.343], [6.917, 1.383, 4.343], [7.483, 4.721, 2.046], [9.133, 6.326, 2.044], [0.831, 9.102, 2.049], [10.237, 7.505, 2.044], [7.467, 10.225, 2.018], [9.121, 0.841, 2.006], [10.257, 1.954, 2.036], [0.807, 3.582, 2.037], [3.584, 6.371, 2.0], [1.93, 4.685, 2.029], [6.342, 9.119, 2.042], [4.724, 7.488, 2.036], [1.928, 10.234, 2.017], [3.598, 0.842, 2.015], [6.372, 3.599, 2.017], [4.704, 1.916, 2.021], [0.045, 5.548, 5.678], [2.742, 8.293, 5.763], [11.079, 0.037, 5.792], [2.777, 2.77, 5.641], [5.529, 5.528, 5.72], [8.249, 8.297, 5.685], [5.504, 11.057, 5.727], [8.359, 2.723, 5.835], [1.525, 4.233, 6.972], [4.133, 6.899, 7.221], [1.407, 9.709, 7.139], [4.074, 1.343, 7.09], [6.913, 4.151, 7.071], [9.667, 6.925, 7.013], [6.757, 9.558, 7.119], [9.525, 1.127, 7.272], [2.714, 5.48, 8.588], [5.492, 8.228, 8.633], [2.825, 10.936, 8.558], [5.509, 2.784, 8.406], [8.203, 5.605, 8.345], [11.022, 8.366, 8.44], [8.106, 10.876, 8.606], [-0.164, 2.9, 9.288], [4.228, 4.13, 9.961], [6.95, 6.865, 9.839], [4.073, 9.529, 9.967], [6.886, 1.499, 9.92], [9.397, 4.466, 10.007], [1.152, 6.837, 9.9], [9.614, 9.58, 9.936], [1.776, 1.539, 11.079], [5.982, 5.191, 11.118], [8.657, 7.831, 11.189], [5.426, 0.765, 11.591], [7.644, 3.427, 11.245], [10.39, 6.152, 11.28], [2.587, 8.164, 11.261], [0.389, 10.323, 12.321], [3.774, 2.508, 11.715], [8.151, 8.273, 12.576], [8.049, 3.047, 12.684], [10.788, 5.734, 12.649], [-0.438, 10.24, 13.528], [3.691, 3.214, 13.078], [3.387, 7.382, 12.324], [5.571, 5.649, 12.474], [1.969, 11.755, 9.701], [1.229, 0.651, 12.317], [0.674, 2.658, 10.655], [10.509, 10.461, 10.991], [0.705, 3.248, 7.979], [4.771, 10.374, 11.201], [6.097, 0.603, 12.904], [1.392, 9.069, 12.297], [10.192, 12.626, 8.732]], "held_atoms": [0, 1, 2, 3, 4, 5, 6, 7, 8, 9, 10, 11, 12, 13, 14, 15, 16, 17, 18, 19, 20, 21, 22, 23, 24, 25, 26, 27, 28, 29, 30, 31], "kicked_atoms": [69, 77], "direction_of_the_kick": [0, 0, 1], "moves_of_over_0.2_Å_by_the_end_of_the_trial_at_13.85_eV": {"Si 40": [-0.01, -0.06, 0.39], "Si 42": [-0.14, 0.02, -0.15], "Ge 46": [0.14, 0.04, 0.23], "Ge 48": [0.03, 0.15, 0.17], "Si 50": [-0.18, -0.08, -0.12], "Si 52": [0.13, -0.07, 0.15], "Ge 53": [0.13, 0.12, 0.21], "Ge 54": [0.23, -0.12, 0.37], "Si 55": [0.12, -0.12, 0.24], "Si 58": [-0.22, -0.22, -0.27], "Ge 59": [-0.07, -0.2, 0.18], "Ge 60": [0.32, 0.1, 0.19], "Ge 61": [0.72, 0.64, 0.19], "Si 62": [0.54, -0.34, 0.75], "Si 63": [-0.09, -0.43, 0.13], "Ge 65": [0.0, -0.16, 0.25], "Si 66": [-0.29, -0.37, 0.0], "Si 68": [0.49, 0.21, 0.07], "Ge 69": [-1.87, 1.33, 7.52], "Si 70": [0.25, -0.05, 1.05], "Ge 71": [-0.17, -0.25, -0.06], "H 72": [0.1, -0.48, 0.34], "H 74": [0.41, 0.2, 0.09], "H 75": [-0.16, 0.56, 0.47], "H 76": [-0.13, -0.4, 0.01], "H 77": [-3.49, 0.83, 5.99], "O 79": [-0.29, -0.39, 0.02], "O 80": [0.3, -0.23, 0.34], "O 81": [-0.29, -0.58, 0.26], "O 82": [0.72, -0.89, 0.92], "O 83": [0.58, -0.14, 0.66], "O 84": [-0.43, -0.33, -0.11], "H 85": [-0.36, -0.56, 0.0], "O 86": [0.02, 0.36, 2.2], "O 87": [-0.02, 0.28, -0.17]}}, "run_times": ["r²SCAN relaxation in VASP (88 atoms): 1,175 s on 32 vCPUs (AMD EPYC).", "single point in VASP (r²SCAN), 8 runs (86 to 88 atoms): 95 to 2,200 s each on 32 vCPUs (AMD EPYC, Intel Xeon).", "single points of a free atom or molecule in VASP, in several spin states (r²SCAN), 4 runs (2 atoms): 72 to 110 s each on 16 vCPUs (AMD EPYC, Intel Xeon).", "a leg of a r²SCAN trajectory in VASP, 24 runs (88 atoms): 1,538 to 4,869 s each on 32 vCPUs (AMD EPYC, Intel Xeon).", "single points in VASP (r²SCAN, r²SCAN+rVV10, PBEsol, RPBE), 2 runs (86 to 88 atoms): 159 to 416 s each on 32 vCPUs (AMD EPYC).", "single points of a free atom or molecule in VASP, in several spin states (r²SCAN, r²SCAN+rVV10, PBEsol, RPBE) (2 atoms): 85 s on 16 vCPUs (AMD EPYC).", "r²SCAN single point in VASP, with Bader's charges by critic2 (88 atoms): 111 s on 32 vCPUs (AMD EPYC).", "single points in VASP (r²SCAN, HSE06), 2 runs (86 to 88 atoms): 901 to 2,121 s each on 32 vCPUs (AMD EPYC).", "single points of a free atom or molecule in VASP, in several spin states (r²SCAN, HSE06) (2 atoms): 63 s on 16 vCPUs (AMD EPYC)."]}